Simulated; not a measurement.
{"formula": "La2AgAu", "space_group": "Pmn2_1", "property": "Bader charges", "method": {"name": "r²SCAN, with Bader's analysis of the density", "program": "our DFT code", "known_error": "In our tests on over 100 crystals, our DFT code's and VASP's mean charges of an element differed by 0.01 e in the median, and by about 0.3 e at most, in perchlorates, where our DFT code's match a calculation with all the electrons."}, "notes": ["Sites are numbered by element in the order of the structure's list, and are given only where an element's atoms differ by 0.05 e or more.", "A Bader charge is not an oxidation state: in a salt it's usually smaller, and in an alloy it also counts how the atoms share the space.", "Our own script averages the atoms' charges, and gives any maximum of the density on a bond between two like atoms of a non-metal or metalloid to those atoms.", "Electrons between the atoms, as in an electride, count as an atom's unless the density has a maximum there.", "The values leave out spin–orbit coupling."], "values": {"mean_charges_e": {"La": 1.37, "Ag": -1.13, "Au": -1.61}, "charges_of_unlike_sites_e": {"La1": 1.4, "La2": 1.34}, "mean_basin_volumes_Å3": {"La": 25.3, "Ag": 28.9, "Au": 32.7}}, "structure": {"cell": {"a": 4.919, "b": 7.684, "c": 5.939}, "sites": [["La", "2a", 0, 0.0639, 0], ["La", "2a", 0, 0.5667, 0.2174], ["Ag", "2a", 0, 0.7121, 0.7185], ["Au", "2a", 0, 0.2111, 0.5003]], "relaxed_in": "r²SCAN", "starting_structure": "a calculated one from the Open Quantum Materials Database"}, "ground_state": {"method": "r²SCAN", "program": "our DFT code", "energy_above_hull_meV_per_atom": 0, "magnetic_order": "none"}, "run_times": {"this_property": ["Our DFT code, r²SCAN single point with Bader charges (8 atoms, 400 k-points): 59 s on 4 vCPUs (AMD EPYC)."]}}